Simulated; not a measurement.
{"formula": "Na3(SeO4)F", "space_group": "P-43m", "property": "electric field gradients and quadrupole couplings", "method": {"name": "r²SCAN", "program": "dft", "known_error": "In our tests on 74 crystals, 83 quadrupole couplings of various elements lay typically 10% from the measured ones, and within 25% four times in five, though small ones can be far off."}, "notes": ["The gradients are for atoms at rest. Vzz is the tensor's principal value of largest size. A coupling is the size of eQVzz/h, for the isotope's tabulated quadrupole moment Q (Stone, IAEA, INDC(NDS)-0833, 2021).", "The remaining notes are on the crystal's structure and ground state.", "The gap in r²SCAN is typically 20 to 30% too narrow, by our tests."], "values": {"sites": {"Na": {"Vzz_1e21_V_per_m2": -0.2, "asymmetry": 0.0, "Vzz_axis": "along ⟨100⟩ (towards a neighbouring F)", "isotope": "23Na", "quadrupole_coupling_size_MHz": 0.502, "highest_NQR_line_MHz": 0.251}, "Se": {"Vzz_1e21_V_per_m2": 0.0}, "O": {"Vzz_1e21_V_per_m2": 16.5, "asymmetry": 0.0, "isotope": "17O", "quadrupole_coupling_size_MHz": 10.2, "highest_NQR_line_MHz": 3.06}, "F": {"Vzz_1e21_V_per_m2": 0.0}}}, "structure": {"cell": {"a": 4.998}, "sites": [["Na", "3c", 0, 0.5, 0.5], ["Se", "1a", 0, 0, 0], ["O", "4e", 0.19, 0.19, 0.19], ["F", "1b", 0.5, 0.5, 0.5]], "relaxed_in": "r²SCAN", "starting_structure": "a calculated one, made by putting other elements into a structure from the Materials Project or the Crystallography Open Database and relaxing it with the learned potential PET-OMat"}, "ground_state": {"method": "r²SCAN", "program": "dft", "energy_above_hull_meV_per_atom": 38, "magnetic_order": "none"}, "notes_on_the_results": {"notes": ["Among the atoms of Na, Vzz lies along 3 different directions."]}, "run_times": {"this_property": ["r²SCAN single point with electric field gradients (9 atoms, 500 k-points): 15 s on 4 vCPUs (Intel Xeon)."]}}